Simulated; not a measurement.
{"formula": "BaCuZnGa", "space_group": "R3m", "property": "electric field gradients and quadrupole couplings", "method": {"name": "r²SCAN", "program": "dft", "known_error": "In our tests on 74 crystals, 83 quadrupole couplings of various elements lay typically 10% from the measured ones, and within 25% four times in five, though small ones can be far off."}, "notes": ["The gradients are for atoms at rest. Vzz is the tensor's principal value of largest size. A coupling is the size of eQVzz/h, for the isotope's tabulated quadrupole moment Q (Stone, IAEA, INDC(NDS)-0833, 2021)."], "caution": "Some of these results are doubtful; see the notes after them.", "values": {"sites": {"Ba": {"Vzz_1e21_V_per_m2": -16.9, "asymmetry": 0.0, "isotope": "137Ba", "quadrupole_coupling_size_MHz": 96.4, "highest_NQR_line_MHz": 48.2}, "Cu": {"Vzz_1e21_V_per_m2": 6.43, "asymmetry": 0.0, "Vzz_axis": "along c", "isotope": "63Cu", "quadrupole_coupling_size_MHz": 34.2, "highest_NQR_line_MHz": 17.1}, "Zn": {"Vzz_1e21_V_per_m2": 8.3, "asymmetry": 0.0, "isotope": "67Zn", "quadrupole_coupling_size_MHz": 24.5, "highest_NQR_line_MHz": 7.35}, "Ga": {"Vzz_1e21_V_per_m2": 2.83, "asymmetry": 0.0, "isotope": "69Ga", "quadrupole_coupling_size_MHz": 11.7, "highest_NQR_line_MHz": 5.85}}}, "structure": {"cell": {"a": 4.304, "c": 17.67}, "sites": [["Ba", "3a", 0, 0, 0], ["Cu", "3a", 0, 0, 0.1852], ["Zn", "3a", 0, 0, 0.5115], ["Ga", "3a", 0, 0, 0.8064]], "relaxed_in": "r²SCAN", "starting_structure": "a calculated one from the Alexandria database"}, "ground_state": {"method": "r²SCAN", "program": "dft", "energy_above_hull_meV_per_atom": 47, "magnetic_order": "none"}, "notes_on_the_results": {"notes": ["By Löwdin's projections, Cu's d orbitals hold 9.76 electrons, and dxy + dx²−y² − (dxz + dyz)/2 − dz² is −0.04, with z along the axis of Vzz. These counts move charge from anions to cations, so they compare only between sites with like neighbours, and to about 0.03 electron. A positive imbalance makes Vzz more positive, but uneven p orbitals, which aren't counted, often outweigh it.", "At Ba, Zn and Ga, a coarser mesh of k-points may change the gradient by up to a quarter, or by 0.04 × 10²¹ V/m² where it is small."]}, "run_times": {"this_property": ["r²SCAN single point with electric field gradients, 2 runs (4 atoms): 24 s (5,324 k-points) and 46 s (12,544 k-points) on 16 vCPUs (AMD EPYC).", "r²SCAN single point (4 atoms, 2,560 k-points): 36 s on 4 vCPUs (AMD EPYC).", "Together these used 21 vCPU-minutes."]}}